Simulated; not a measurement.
{"formula": "GaAlAs2", "space_group": "P-4m2", "property": "barrier to an ion's migration", "of": {"ion": "Al", "charge": 3, "mechanism": "interstitial", "path": "the easiest"}, "method": {"name": "r²SCAN in a supercell, on paths from nudged elastic bands in the learned potential PET-MAD", "program": "Our DFT code, with UPET 0.3.1 and ASE 3.30 for the paths", "known_error": "For insulators' own interstitials we have compared only four barriers with measurements, and plain r²SCAN was 0.2 to 0.4 eV too low for F in three fluorites, and 0.06 for Ag in AgBr; the highest of those barriers is about 1.0 eV."}, "notes": ["The barrier is the least energy, above the lowest form of one isolated interstitial, at which the hops that were found join into an endless path. The energy to make the interstitial, its binding to other defects, and zero-point motion are left out.", "The supercell has 64 atoms and repeats every 11.4 Å, with the crystal's lattice held. The interstitial is made by adding Al³⁺, against a uniform background charge, so no polaron goes with it. A real interstitial may take a lower charge than that.", "The potential's own values, the hops' lengths and the size corrections come from structures that the learned potential PET-MAD relaxed and DFT didn't. The potential was trained on r²SCAN, and has no notion of charge.", "Each energy has its own size correction, for the strain between the defect and its periodic copies, which the potential finds in a cell of 320 atoms.", "Fixed settings of the search for hops, unless a run says otherwise: BFGS relaxes the defect's forms to 0.015 eV/Å or for 150 steps, whichever comes first. A band starts with 5 to 9 images between its ends, and has springs of 1 eV/Å² and the improved tangent. FIRE moves it to 0.3 eV/Å or for 25 steps, and then, with its top image climbing and looser limits for the others, to 0.04 eV/Å or for 80 steps. A band that passes a resting place is split there. A top image that hasn't settled is then moved on its own, by BFGS. A hop is given up if its ends relax to other places, if over 0.12 eV/Å is left on its top image, or if an atom jumps over 2.2 Å between images. In a larger cell BFGS relaxes each form and saddle to 0.01 eV/Å or for 110 steps, with a saddle kept from moving along its band. Any band still running 120 minutes into the search is stopped, and so is any relaxation at 180 minutes.", "Fixed settings of DFT's correction of a hop: it takes up to 10 quasi-Newton steps, which start from the potential's force constants and move no atom over 0.2 Å. They end once the next is predicted to change the energy by under 0.02 eV, or 0.06 after the last that is allowed, and that change is added. A saddle whose first forces reach 0.15 eV/Å (rms) is also tested by a step off it, if any step is left.", "The remaining notes are on the crystal's structure and ground state.", "The gap in r²SCAN is typically 20 to 30% too narrow, by our tests."], "caution": "Some of these results are doubtful; see the notes after them.", "values": {"barrier_eV": 1.0, "path_crosses_the_crystal": "in the ab plane", "hops_calculated_in_DFT": [{"between": "form B and form C", "length_Å": 2.37, "direction": "along ⟨201⟩", "saddle_above_the_lowest_form_eV": 1.0}, {"between": "form A and form C", "length_Å": 2.52, "direction": "along ⟨201⟩", "saddle_above_the_lowest_form_eV": 1.1}], "energy_above_the_lowest_form_eV": {"form A": 0.0, "form B": 0.07}, "neighbours_of_the_moving_ion": {"at_the_limiting_saddle": "3 As at 2.44 Å, 2 Ga at 2.63 Å and 1 Al at 2.66 Å", "nearest_other_atom_there": "Al at 3.45 Å", "nearest_As_there_had_they_not_moved": "2.36 to 2.42 Å"}, "size_correction_in_the_barrier_eV": -0.01, "by_the_learned_potential_alone": {"barrier_eV": 0.97, "energies_along_the_limiting_hop_without_size_correction_eV": [0.17, 0.37, 0.83, 0.98, 0.77, 0.38, 0.28], "limiting_hop_bows_by_Å": 0.0}}, "structure": {"cell": {"a": 4.013, "c": 5.668}, "sites": [["Ga", "1a", 0, 0, 0], ["Al", "1c", 0.5, 0.5, 0.5], ["As", "2g", 0, 0.5, 0.2507]], "relaxed_in": "r²SCAN", "starting_structure": "an ordered model of a disordered alloy, made by putting other elements into a structure from the Materials Project or the Crystallography Open Database and relaxing it with the learned potential PET-OMat"}, "ground_state": {"method": "r²SCAN", "program": "our DFT code", "energy_above_hull_meV_per_atom": 4, "magnetic_order": "none"}, "repeats": [{"of": "a search for hops corrected by DFT", "report": ["Barrier for interstitial Al, with the same supercell, interstitial and saddle calculated again in VASP: 1.01 eV. The barrier includes the same −0.01 eV for the cell's size, from structures that the potential relaxed and DFT didn't. Whether the interstitial gives up its charge to the crystal's bands was tested only in our DFT code.", "Only the lowest interstitial and the limiting saddle were repeated. The hops, and any correction for the cell's size, come from structures that the potential relaxed and DFT didn't."]}], "notes_on_the_results": {"notes": ["As the potential relaxes it, without DFT, the interstitial can rest in several forms. Form A is at (0.00, 0.00, 0.50), with 4 As at 2.49 Å, 4 Al at 2.93 Å and 2 Ga at 2.97 Å. Form B, which is 0.14 eV higher, is at (0.50, 0.50, 0.00), with 4 As at 2.48 Å, 2 Al at 2.95 Å and 4 Ga at 2.98 Å. Form C, which is 0.36 eV higher, is at (0.50, 0.00, 0.23), with 2 Ga at 2.61 Å, 2 Al at 2.65 Å and 6 As at 2.74 to 2.98 Å.", "On the potential's interstitial and saddle, r²SCAN found forces of 0.17 eV/Å (rms). Relaxing them in r²SCAN moved atoms by up to 0.33 Å. That took 1 step for the interstitial and 2 steps for the saddle.", "Joining hops into one network in all three directions takes 1.10 eV, by a calculation that rests partly on structures which only the potential relaxed.", "In the supercell the potential has 0.98 eV for the saddle that limits its own easiest path, and on the same structures, with no atom moved, a second potential, PET-OMat, has 1.02 eV.", "The search follows a limited number of forms and hops, and can miss a lower path. Of 4 candidate hops, 3 were followed to a saddle."]}, "run_times": {"this_property": ["The learned potential PET-MAD, relaxations and nudged elastic bands for an interstitial's hops (65 atoms, at least 3 paths, minima and saddles relaxed again with 321 atoms): 2.2 min on 16 vCPUs (AMD EPYC).", "The learned potential PET-MAD, finite-difference Hessian to precondition DFT's steps, 4 runs (65 atoms): 38 to 42 s each on 4 vCPUs (Intel Xeon), summing to 2.6 min.", "Our DFT code, r²SCAN single point, 11 runs (65 atoms, 1 k-point, charged cell): 23 to 37 s each on 4 vCPUs, summing to 5.7 min.", "Together these used 68 vCPU-minutes."]}}